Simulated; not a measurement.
{"material": "amorphous SiO₂/largely crystalline HfO₂ with an oxide layer of 75% Ba and 25% Ge", "family": "dipole layers between amorphous silica and largely crystalline hafnia", "design": {"dopant": "Ba", "codopant": "Ge", "share": 25}, "added_cations_1e14_per_cm2": {"Ba": 5.44, "Ge": 1.81}, "method": "Learned potentials made this structure. NEP89 quenched the two films, and PET-MAD relaxed them, and then, with every mass set to 25 u, melted the middle of the stack at 5000 K, held it at 3200 K for 4.5 ps, cooled it to 1400 K in 9 ps and then to 100 K, and relaxed it. r²SCAN at 500 eV (PAW, Γ point, dipole correction) then relaxed it for up to 12 steps, towards 0.12 eV/Å. Atoms tagged 0 stayed where the potentials put them, and those tagged 2 moved as one body. The undoped stacks' and crystalline oxides' values were calculated beforehand in the DFT code, with the same PAW files. A threshold shift is the vacuum step of a blank, which is the same stack with a layer of HfO₂, less this stack's.", "check_against_measurements": "This method missed its check: for six elements, differences between mean shifts were 0.32 V off, where 0.25 was allowed and predicting no change gives 0.44. That supports a large change's direction, and not its size. The other quantities are unchecked. No measured shift was compared for Ba. No measured shift was compared for Ge.", "limits": "There is no silicon channel, gate metal or fixed charge, and the layer was put at the interface by hand. The potentials have no explicit long-range electrostatics. PET-MAD's energies favour large dipoles more than r²SCAN's do, so it probably exaggerates differences between layers. The slab's free faces can set its gap. The melt's height is fixed by an assumed volume for each oxide, which the added thickness mostly repeats.", "note": "This is one small glass. Its step scatters from glass to glass by 0.6 to 1.2 V, depending on the layer, so only the mean of many is a prediction. A state's shares are as the DFT code divides it among the atoms, and another division would give other shares.", "zero_of_the_shifts": "The blank only adds HfO₂ to HfO₂, which should shift nothing, yet its vacuum step lies 0.26 ± 0.05 V from that of the stack with no layer, for an unknown cause. So the zero of these shifts is unsure by about that much, and those from the blank were mostly more negative than the measured ones.", "threshold_shift_of_all_cells_V": {"mean": -1.152, "standard_error": 0.093, "cells": 126, "mean_from_the_stack_with_no_layer": -0.889}, "r2SCAN": {"vacuum_step_hafnia_less_silica_eV": 0.915, "slab_gap_eV": 2.97, "highest_filled_state_shares": {"Si": 0.0, "O": 0.96, "Hf": 0.04, "Ba": 0.0, "Ge": 0.0}, "lowest_empty_state_shares": {"Si": 0.14, "O": 0.68, "Hf": 0.02, "Ba": 0.11, "Ge": 0.05}, "threshold_shift_V": -2.521, "largest_force_left_eV_per_angstrom": 0.119, "dopants": {"Ba": {"effective_coordination_number": 6.02, "oxygen_bond_angstrom": 2.759, "share_of_its_oxygens_on_Si": 0.48, "share_of_its_oxygens_on_Hf": 0.52}, "Ge": {"effective_coordination_number": 3.91, "oxygen_bond_angstrom": 1.749, "share_of_its_oxygens_on_Si": 0.5, "share_of_its_oxygens_on_Hf": 0.38}}, "Si_O_Si_bridges": 43, "oxygens_on_one_Si": 10, "O_O_bonds": 0}, "structure_from_the_learned_potentials": {"cell_angstrom": [10.5, 10.5, 30.0], "elements": "Si Si O O Si O O Si O Si Si Si O O O O Si Si O O O O Si O O O O O Si O Si O O O O O Si O Si O Si O O O O O O O O O Si O Si Si Si Si O Si O O O O O Si Si O O O O O O Si O Hf O Hf O O O O O O O O O Hf O Hf Hf O O O O O O Hf Hf O Hf Hf O O O O O O Hf Hf O Hf Hf Hf O O Hf O Hf O O Hf O Hf O O Hf Hf O Hf O O O O O O Hf O O O O Hf O Hf O O Ba Ba O Ge Ba O Ba Ba Ge O O O O O O O Ba O", "tags": "011000010001101000101101010110100101011010111000000101110001111011010101222121111121211212211212111121122221112122212222222212112221112211221111111111111111111111", "positions_angstrom": [[4.136, 7.156, 6.562], [7.488, 9.712, 11.812], [7.66, 3.11, 11.481], [8.192, 3.64, 8.88], [0.783, 10.255, 6.214], [3.46, 0.611, 9.246], [5.888, 6.121, 8.78], [5.233, 6.158, 11.968], [10.328, 5.417, 8.159], [1.398, 2.364, 6.707], [1.23, 7.497, 6.133], [2.91, 5.884, 13.836], [7.729, 8.297, 11.095], [1.045, 3.868, 6.283], [2.796, 2.949, 10.427], [9.166, 0.664, 9.079], [3.33, 0.616, 7.638], [4.938, 7.411, 9.177], [4.345, 6.567, 13.346], [4.761, 0.127, 7.099], [6.068, 1.654, 13.039], [2.061, 10.118, 14.519], [5.347, 4.935, 7.758], [5.132, 5.996, 18.649], [4.253, 4.158, 8.667], [2.248, 6.435, 15.156], [7.31, 9.97, 7.315], [1.062, 6.242, 10.253], [8.783, 7.079, 10.861], [4.71, 5.647, 6.443], [8.635, 3.849, 10.396], [0.608, 2.029, 8.088], [0.932, 1.259, 5.578], [1.052, 0.933, 10.39], [3.703, 7.352, 8.121], [4.549, 4.812, 11.311], [5.804, 9.42, 7.383], [5.348, 2.47, 10.504], [5.999, 0.274, 13.904], [8.168, 1.87, 6.933], [10.402, 1.646, 9.48], [9.794, 10.191, 6.81], [6.191, 9.532, 12.83], [7.074, 0.507, 10.911], [0.174, 4.614, 12.519], [0.265, 6.257, 5.69], [1.03, 7.616, 7.762], [5.348, 8.243, 6.315], [2.071, 10.156, 7.232], [5.714, 8.797, 8.887], [7.937, 3.423, 7.307], [9.997, 2.919, 10.432], [8.584, 0.428, 7.557], [2.668, 1.306, 10.482], [4.256, 3.657, 10.222], [0.638, 5.967, 11.832], [6.418, 3.913, 7.13], [10.377, 4.962, 6.596], [2.784, 7.264, 5.705], [4.712, 7.311, 10.805], [9.909, 7.091, 12.07], [6.728, 6.125, 12.424], [3.048, 1.951, 14.996], [0.256, 6.779, 8.927], [6.524, 1.946, 11.475], [2.575, 9.092, 19.645], [2.973, 2.084, 7.009], [9.483, 7.6, 9.478], [0.846, 8.879, 5.363], [8.623, 5.453, 10.635], [8.918, 4.305, 6.352], [3.201, 0.375, 15.345], [3.435, 0.354, 24.573], [10.055, 7.351, 23.11], [5.921, 2.102, 22.81], [8.642, 7.603, 18.48], [5.919, 5.601, 22.817], [4.828, 7.117, 20.968], [4.974, 9.006, 18.692], [3.217, 0.039, 16.906], [0.287, 7.309, 21.094], [7.372, 7.366, 19.933], [0.67, 9.1, 22.817], [3.094, 7.346, 17.295], [0.667, 5.602, 22.823], [8.483, 0.88, 17.228], [10.315, 0.339, 20.968], [2.142, 2.102, 24.202], [3.821, 0.141, 18.928], [8.684, 3.85, 24.578], [8.644, 2.107, 22.614], [8.025, 9.374, 17.618], [2.166, 1.213, 19.68], [3.397, 2.109, 22.618], [10.485, 5.556, 16.528], [10.055, 3.851, 23.107], [0.401, 2.216, 19.977], [7.993, 6.313, 17.077], [6.173, 5.699, 20.288], [6.167, 3.043, 17.865], [5.92, 9.1, 22.814], [2.828, 4.047, 16.79], [5.008, 3.992, 20.932], [3.396, 9.099, 22.621], [3.433, 3.851, 24.576], [8.642, 5.6, 22.622], [2.141, 5.6, 24.206], [0.777, 9.133, 20.482], [8.75, 10.198, 12.75], [3.732, 7.383, 19.269], [2.141, 9.1, 24.205], [9.126, 4.584, 17.795], [8.684, 0.354, 24.568], [8.682, 7.351, 24.58], [7.39, 9.1, 24.202], [7.162, 0.093, 15.026], [10.058, 0.352, 23.101], [6.242, 3.85, 24.628], [3.392, 5.6, 22.62], [7.392, 2.102, 24.198], [3.432, 7.35, 24.575], [4.808, 0.352, 23.104], [6.245, 0.353, 24.628], [0.992, 3.85, 24.634], [0.624, 5.332, 20.437], [7.39, 5.6, 24.205], [7.249, 4.299, 19.015], [3.617, 2.595, 20.532], [0.995, 0.352, 24.628], [0.992, 7.353, 24.637], [6.242, 7.352, 24.63], [3.207, 4.277, 13.97], [4.644, 0.624, 20.762], [9.042, 8.238, 14.867], [4.804, 3.851, 23.102], [8.644, 9.097, 22.62], [1.973, 3.665, 20.604], [6.742, 1.201, 18.197], [0.67, 2.103, 22.814], [4.805, 7.349, 23.104], [8.131, 2.994, 16.853], [1.881, 5.675, 17.169], [5.427, 3.426, 15.955], [4.415, 2.288, 18.649], [8.67, 5.799, 14.322], [3.19, 8.956, 12.472], [9.767, 1.292, 18.553], [3.775, 3.472, 15.489], [1.08, 2.253, 13.136], [10.351, 8.694, 18.813], [7.11, 10.042, 20.427], [5.733, 7.879, 16.574], [8.774, 9.874, 14.518], [0.326, 3.803, 18.578], [2.084, 6.064, 19.209], [9.617, 5.951, 19.223], [9.718, 0.46, 15.495], [2.003, 6.447, 12.583], [9.983, 3.744, 21.026], [4.631, 10.388, 14.653], [0.926, 8.84, 16.433], [3.087, 0.827, 11.924]]}, "structure_after_r2SCAN": {"cell_angstrom": [10.5, 10.5, 30.0], "elements": "Si Si O O Si O O Si O Si Si Si O O O O Si Si O O O O Si O O O O O Si O Si O O O O O Si O Si O Si O O O O O O O O O Si O Si Si Si Si O Si O O O O O Si Si O O O O O O Si O Hf O Hf O O O O O O O O O Hf O Hf Hf O O O O O O Hf Hf O Hf Hf O O O O O O Hf Hf O Hf Hf Hf O O Hf O Hf O O Hf O Hf O O Hf Hf O Hf O O O O O O Hf O O O O Hf O Hf O O Ba Ba O Ge Ba O Ba Ba Ge O O O O O O O Ba O", "tags": "011000010001101000101101010110100101011010111000000101110001111011010101222121111121211212211212111121122221112122212222222212112221112211221111111111111111111111", "positions_angstrom": [[4.136, 7.156, 6.562], [7.439, 9.764, 11.748], [7.659, 3.113, 11.463], [8.192, 3.64, 8.88], [0.783, 10.255, 6.214], [3.46, 0.611, 9.246], [5.888, 6.121, 8.78], [5.175, 6.205, 11.947], [10.328, 5.417, 8.159], [1.398, 2.364, 6.707], [1.23, 7.497, 6.133], [2.85, 5.922, 13.788], [7.72, 8.351, 11.036], [1.045, 3.868, 6.283], [2.778, 2.96, 10.393], [9.166, 0.664, 9.079], [3.33, 0.616, 7.638], [4.938, 7.411, 9.177], [4.286, 6.625, 13.307], [4.761, 0.127, 7.099], [5.978, 1.688, 12.949], [1.927, 10.222, 14.42], [5.347, 4.935, 7.758], [4.869, 6.28, 18.537], [4.253, 4.158, 8.667], [2.171, 6.46, 15.092], [7.31, 9.97, 7.315], [1.053, 6.248, 10.236], [8.743, 7.106, 10.828], [4.71, 5.647, 6.443], [8.636, 3.87, 10.4], [0.608, 2.029, 8.088], [0.932, 1.259, 5.578], [1.048, 0.929, 10.382], [3.703, 7.352, 8.121], [4.504, 4.847, 11.297], [5.804, 9.42, 7.383], [5.351, 2.525, 10.437], [5.893, 0.308, 13.806], [8.168, 1.87, 6.933], [10.401, 1.65, 9.484], [9.794, 10.191, 6.81], [6.132, 9.564, 12.747], [7.01, 0.538, 10.819], [0.1, 4.62, 12.46], [0.265, 6.257, 5.69], [1.03, 7.616, 7.762], [5.348, 8.243, 6.315], [2.071, 10.156, 7.232], [5.714, 8.797, 8.887], [7.937, 3.423, 7.307], [9.996, 2.93, 10.412], [8.584, 0.428, 7.557], [2.664, 1.323, 10.487], [4.23, 3.682, 10.223], [0.588, 5.974, 11.808], [6.418, 3.913, 7.13], [10.377, 4.962, 6.596], [2.784, 7.264, 5.705], [4.65, 7.338, 10.778], [9.878, 7.121, 12.02], [6.686, 6.211, 12.344], [2.971, 2.039, 14.856], [0.256, 6.779, 8.927], [6.498, 1.974, 11.42], [2.254, 9.356, 19.432], [2.973, 2.084, 7.009], [9.468, 7.599, 9.438], [0.846, 8.879, 5.363], [8.585, 5.478, 10.593], [8.918, 4.305, 6.352], [3.093, 0.471, 15.218], [3.082, 0.68, 24.432], [9.702, 7.677, 22.969], [5.568, 2.428, 22.669], [8.394, 7.902, 18.344], [5.566, 5.927, 22.676], [4.547, 7.424, 20.836], [4.708, 9.262, 18.606], [3.086, 0.209, 16.786], [0.043, 7.636, 20.973], [7.101, 7.659, 19.763], [0.317, 9.426, 22.677], [2.804, 7.547, 17.188], [0.314, 5.928, 22.682], [8.312, 1.174, 17.106], [10.002, 0.678, 20.83], [1.789, 2.428, 24.061], [3.564, 0.386, 18.842], [8.33, 4.176, 24.438], [8.291, 2.433, 22.473], [7.844, 9.663, 17.422], [1.906, 1.488, 19.564], [3.044, 2.435, 22.477], [10.28, 5.77, 16.386], [9.702, 4.178, 22.966], [0.158, 2.52, 19.875], [7.789, 6.582, 16.934], [5.897, 5.999, 20.199], [5.978, 3.28, 17.837], [5.567, 9.427, 22.674], [2.542, 4.112, 16.678], [4.716, 4.297, 20.771], [3.042, 9.426, 22.48], [3.08, 4.177, 24.435], [8.288, 5.927, 22.481], [1.788, 5.926, 24.066], [0.516, 9.475, 20.409], [8.681, 10.302, 12.67], [3.432, 7.636, 19.161], [1.788, 9.426, 24.064], [8.888, 4.865, 17.721], [8.33, 0.68, 24.428], [8.329, 7.678, 24.439], [7.037, 9.426, 24.062], [7.051, 0.179, 14.924], [9.705, 0.678, 22.96], [5.889, 4.176, 24.487], [3.039, 5.927, 22.479], [7.039, 2.428, 24.058], [3.079, 7.677, 24.434], [4.455, 0.678, 22.963], [5.892, 0.68, 24.487], [0.639, 4.176, 24.493], [0.376, 5.653, 20.354], [7.037, 5.926, 24.064], [7.023, 4.608, 18.932], [3.349, 2.87, 20.401], [0.642, 0.679, 24.487], [0.639, 7.68, 24.497], [5.889, 7.678, 24.49], [3.142, 4.331, 13.877], [4.348, 0.895, 20.666], [9.159, 8.486, 14.824], [4.451, 4.177, 22.962], [8.291, 9.424, 22.479], [1.699, 3.934, 20.491], [6.64, 1.481, 18.188], [0.317, 2.429, 22.674], [4.452, 7.675, 22.963], [7.91, 3.272, 16.756], [1.645, 5.79, 17.086], [5.241, 3.613, 15.923], [4.206, 2.501, 18.532], [8.606, 6.054, 14.355], [3.029, 8.972, 12.457], [9.672, 1.576, 18.337], [3.599, 3.572, 15.444], [0.868, 2.214, 13.203], [10.042, 9.032, 18.782], [6.825, 10.3, 20.338], [5.455, 8.059, 16.53], [8.717, 10.079, 14.462], [0.126, 4.127, 18.437], [1.848, 6.284, 19.108], [9.418, 6.289, 19.075], [9.581, 0.829, 15.314], [1.949, 6.469, 12.53], [9.689, 4.077, 20.858], [4.515, 10.425, 14.544], [0.797, 9.142, 16.537], [3.09, 0.849, 11.918]]}, "run_times": ["melt and quench of 2 cells with the learned potential PET-MAD, 64 runs (162 atoms): 2,371 to 5,927 s each on 4 vCPUs (AMD EPYC, Intel Xeon).", "r²SCAN relaxation, 126 runs (162 atoms): 121 to 983 s each on 16 vCPUs (AMD EPYC, Intel Xeon).", "HSE06 single point, 4 runs (162 atoms): 377 to 1,024 s each on 16 vCPUs (AMD EPYC, Intel Xeon).", "r²SCAN relaxation (162 atoms): 635 s on 16 vCPUs (AMD EPYC)."]}